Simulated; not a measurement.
{"formula": "UO", "space_group": "R-3m", "property": "relaxed structure and ground state", "method": {"name": "revPBE", "program": "dft", "in_general": "The crystal is relaxed with density functional theory in a plane-wave PAW code, using revPBE, a GGA functional, with spin. DFT starts from a learned potential's guess (PET-MAD or PET-OMat) where that lies near the starting structure, and from the starting structure too where the guess goes far. A few collinear magnetic orders are tried wherever a moment survives, and the relaxation keeps the starting symmetry unless such an order lowers it. All this is at 0 K, for perfectly ordered crystals, without zero-point energy, spin–orbit coupling, a Hubbard U or long-range dispersion forces.", "caveats": ["The moments on uranium are the spins alone, without the orbital moment, which opposes the spin and is usually as large or larger. The real moments on uranium, and their order, may be quite different, and in many such metals they vanish.", "Spin–orbit coupling, which is left out, splits the 5f bands of uranium, and DFT can miss strong correlation in them, so the real states at the Fermi level may be quite different.", "The ground state's runs didn't search the filling of the open d or f shell, so a state of lower energy, perhaps with a gap, may have been missed.", "Rock-salt UO is known only with some C or N in place of O. This is the ideal pure compound."]}, "notes": ["The moments on uranium are the spins alone, without the orbital moment, which opposes the spin and is usually as large or larger. The real moments on uranium, and their order, may be quite different, and in many such metals they vanish.", "Uranium has no stable isotope, so this crystal is radioactive."], "structure": {"cell": {"a": 3.338, "c": 9.1}, "sites": [["U", "3a", 0, 0, 0], ["O", "3b", 0, 0, 0.5]], "relaxed_in": "revPBE", "starting_structure": "a calculated one from the Materials Project", "before_relaxation": {"space_group": "Fm-3m", "cell": {"a": 4.863}, "sites": [["U", "4a", 0, 0, 0], ["O", "4b", 0.5, 0.5, 0.5]]}}, "values": {"volume_Å3_per_atom": 14.64, "density_g_per_cm3": 14.41, "formation_energy_eV_per_atom": -2.097, "band_gap_eV": 0.0, "magnetic_order": "antiferromagnetic", "net_spin_moment_μB_per_formula_unit": 0.0, "largest_atomic_spin_moment_μB": 1.64}, "notes_on_the_results": {"notes": ["Relaxed UO: space group R-3m, 2 atoms in the primitive cell, 14.64 Å³ per atom, 14.41 g/cm³", "The crystal began in space group Fm-3m with 2 atoms in the primitive cell, and lost some of that symmetry.", "Neighbours: U has 6 O at 2.45 Å [UO₆ octahedron, angles 86 to 94°]. O has 6 U at 2.45 Å. The shortest U–U distance is 3.34 Å.", "Formation energy: −2.097 eV per atom, from α-U (space group Cmcm) and O₂ molecules.", "Magnetism: antiferromagnetic, with no net moment. Spins are parallel out to 3.34 Å, and opposed in all of the U–U pairs at 3.59 Å and in all at 4.91 Å. The spins form alternating (001) layers, 3.0 Å apart. In the usual cubic axes of the undistorted crystal, they are (111) layers. The pairs that O bridges at over 140° are U–O–U at 4.91 Å (180°), all opposed. The moments within atomic spheres, whose radii are about 0.4 of each atom's shortest bond and so grow with it, are U ±1.64 μB.", "This is the lowest state found from 15 collinear starts. On the structure relaxed from parallel spins, rougher runs with fewer k-points give the states these energies in meV per U, by the share of U–U pairs that are opposed: parallel, 0; 1/4 at 3.46 Å and half at 4.89 Å, +33; this order (half at 3.46 Å and all at 4.89 Å), +46; 1/3 at 3.46 Å and 1/3 at 4.89 Å, +47. With each relaxed and with the full k-points, this state lies 4.1 meV per U below parallel spins. The list leaves out further states, from +92 up.", "This order ends lower than in the list, after a relaxation that strains the crystal by up to 7.2%.", "Band gap (revPBE): none, so it is a metal. The density of states at the Fermi level, averaged over about 0.1 eV, is 1.37 per eV per atom. Spin–orbit coupling, which is left out, splits the 5f bands of uranium, and DFT can miss strong correlation in them, so the real states at the Fermi level may be quite different."]}, "run_times": {"this_calculation": ["The learned potential PET-OMat, first guess at the structure, which DFT may not use (2 atoms): 12 s on 4 vCPUs (AMD EPYC).", "revPBE single point, 24 runs: from 1 s (2 atoms, 9×9×9 k-mesh, light settings) to 19 s (8 atoms, 256 k-points, spin-polarised, light settings) on 4 vCPUs, summing to 1.9 min.", "revPBE single point (8 atoms, 2,000 k-points, spin-polarised): 40 s on 16 vCPUs (Intel Xeon).", "revPBE relaxation, 5 runs (spin-polarised): from 11 s (2 atoms, 19×19×19 k-mesh, 4 steps) to 34 s (4 atoms, 864 k-points, 8 steps) on 4 vCPUs, summing to 99 s.", "revPBE relaxation, 3 runs (spin-polarised): from 19 s (8 atoms, 361 k-points, 4 steps) to 48 s (8 atoms, 432 k-points, 8 steps) on 16 vCPUs (Intel Xeon), summing to 1.8 min.", "revPBE single point with band energies (4 atoms, 4,000 k-points, bands at 396 k-points, spin-polarised): 16 s on 16 vCPUs (Intel Xeon).", "Together these used 58 vCPU-minutes."]}}